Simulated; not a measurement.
{"formula": "BaWO4", "space_group": "I4_1/amd", "property": "lattice thermal conductivity", "of": {"temperature_K": 300}, "method": {"name": "the phonons' Boltzmann equation by relaxation times, with three-phonon and isotope scattering, and wave-like tunnelling between branches, on forces from r²SCAN", "program": "The DFT code and phono3py 4.13, with our own scripts for the force constants", "known_error": "In our tests near 300 K, some in PBEsol, crystals that were too anharmonic for this method or had imaginary modes came out at 0.3 to 4 times the measured value."}, "notes": ["The crystal is taken as perfectly ordered, and any mixing of its elements on one kind of site, as in a solid solution, would usually lower the conductivity, and greatly if their masses differ widely.", "Wavevectors q are in the reciprocal axes of the conventional cell.", "The values leave out spin–orbit coupling.", "The remaining notes are on the crystal's structure and ground state.", "In a wide-gap oxide of Ti, V, Nb, Ta, Mo or W, the gap in r²SCAN is typically 0 to 15% below the measured edge of absorption, by our tests."], "caution": "Some of these results are doubtful; see the notes after them.", "values": {"conductivity_W_per_m_K": null}, "structure": {"origin_choice": 2, "cell": {"a": 8.028, "c": 7.179}, "sites": [["Ba", "4a", 0, 0.75, 0.125], ["W", "4b", 0, 0.25, 0.375], ["O", "16h", 0, 0.0748, 0.2231]], "relaxed_in": "r²SCAN", "starting_structure": "a calculated one from the Materials Project"}, "ground_state": {"method": "r²SCAN", "program": "dft", "energy_above_hull_meV_per_atom": 42, "magnetic_order": "none"}, "notes_on_the_results": {"notes": ["The conductivity isn't settled, since the fitted force constants give imaginary phonons, among them a long sound wave of 0.9i cm⁻¹ at q = (1/5, 0, 0) (in the Brillouin zone of I4_1/amd), moving the atoms mostly perpendicular to c, with 47% of its kinetic energy on W, 36% on Ba and 17% on O, which may be the fit's error or a real instability.", "With the imaginary modes simply left out, phono3py gives 2.6 W/(m K) at 300 K, as a mean over directions, with principal values from 2.2 to 3.4. That is by relaxation times and tunnelling, and without four-phonon scattering. It may be far off, and counts as no value. In our test in DFT, five real crystals with modes of up to 110i cm⁻¹ came out at 0.3 to 1.9 times their measured conductivities.", "A separate calculation of its harmonic spectrum, by frozen waves, found no imaginary mode at its own wavevectors.", "The remaining notes are on the crystal's structure and ground state.", "The crystal lies 42 meV per atom above another structure of this formula, one from the Materials Project in space group I4_1/a."]}, "run_times": {"this_property": ["Drawing of randomly displaced supercells: 1 s on 4 vCPUs (AMD EPYC).", "r²SCAN single point, 44 runs: from 7 s to 16 s (both of those: 60 atoms, 4 k-points) on 16 vCPUs, summing to 7.5 min.", "r²SCAN single point, 36 runs: from 13 s (36 atoms, 4 k-points) to 25 s (36 atoms, 2×2×2 k-mesh) on 4 vCPUs (AMD EPYC), summing to 12 min.", "r²SCAN DFPT permittivity and Born charges with their ground state (12 atoms, 45 k-points, further k-points of its own for the field's response): 7 s on 16 vCPUs (AMD EPYC).", "phono3py, harmonic phonons, after a fit of force constants to given forces (12 atoms, 686 q-points): 22 s on 16 vCPUs (AMD EPYC).", "phono3py, phonon Boltzmann transport by relaxation times with three-phonon scattering, after a fit of force constants to given forces (12 atoms, 686 q-points): 80 s on 16 vCPUs (AMD EPYC).", "Together these used 3.3 vCPU-hours."]}}